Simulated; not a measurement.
{"formula": "Y3Ni3Ge", "space_group": "C2/m", "property": "plasma frequency and Fermi velocity", "method": {"name": "r²SCAN", "program": "The DFT code and BoltzTraP2 26.3.1", "known_error": "In our tests on 28 metals, its plasma frequencies missed the measured ones by 13% in the median and were mostly too high, most of all in the magnets Fe and FeSn, at 1.7 and 2.6 times the measured."}, "notes": ["BoltzTraP2 interpolated the bands from 1796 irreducible k-points. The sums over the Fermi surface are at 300 K, without spin–orbit coupling. The plasma frequency is Drude's, unscreened. All electrons are taken to have one mean free path λ, which isn't calculated. Correlations that make electrons heavier are left out."], "structure": {"cell": {"a": 10.221, "b": 4.034, "c": 13.919, "beta": 110.15}, "sites": [["Y", "4i", 0.0306, 0, 0.3872], ["Y", "4i", 0.1065, 0, 0.9237], ["Y", "4i", 0.2471, 0, 0.228], ["Ni", "4i", 0.3618, 0, 0.4581], ["Ni", "4i", 0.3989, 0, 0.9243], ["Ni", "4i", 0.4572, 0, 0.7716], ["Ge", "4i", 0.2577, 0, 0.6068]], "relaxed_in": "r²SCAN", "starting_structure": "a calculated one from the Alexandria database"}, "values": {"plasma_frequency_eV": 2.84, "rms_fermi_velocity_1e5_m_per_s": 3.0, "resistivity_times_mean_free_path_1e-16_ohm_m2": 19.6, "lowest_plasma_frequency_eV": 1.89, "highest_plasma_frequency_eV": 3.78, "resistivity_times_mean_free_path_along_best_axis_1e-16_ohm_m2": 11.5, "resistivity_times_mean_free_path_along_worst_axis_1e-16_ohm_m2": 40.1}, "ground_state": {"method": "r²SCAN", "program": "dft", "energy_above_hull_meV_per_atom": 73, "magnetic_order": "none"}, "notes_on_the_results": {"notes": ["The plasma frequency is 3.78 eV along b, 2.51 along [101] and 1.89 at 18° from [10−1], with a root mean square of 2.84. On their own k-mesh, these sums have 0.66 states per eV and atom at the Fermi level.", "The resistivity times λ is 11.5 × 10⁻¹⁶ Ω m² along b, 24.3 at 4° from [101] and 40.1 at 14° from [10−1], with a harmonic mean of 19.6."]}, "run_times": {"this_property": ["r²SCAN single point with band energies, 8 runs (14 atoms, 200 k-points): from 14 s (bands at 82 k-points) to 53 s (bands at 898 k-points) on 16 vCPUs, summing to 4.6 min.", "BoltzTraP2, band interpolation and Boltzmann transport, 4 runs (14 atoms, 10 bands): from 3 s (82 irreducible k-points) to 14 s (1,796 irreducible k-points) on 4 vCPUs (Intel Xeon), summing to 24 s.", "Together these used 75 vCPU-minutes."]}}